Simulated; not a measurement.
{"property": "formation energy and charge levels of a defect in a 2D semiconductor or insulator", "host": "monolayer WSe₂ (2H) under 2% biaxial compression", "formula": "WSe2", "defect": "an adatom of H", "symbol": "H_ad", "series": ["Adatoms on monolayer WSe₂ under 2% biaxial compression, with what is put in changing", "H_ad in monolayer WSe₂, with the biaxial strain changing"], "method": "Plane-wave PAW DFT in our DFT code, on a free-standing monolayer that repeats only in its plane, with no symmetry and no vibrations. r²SCAN+rVV10 made 94 rough relaxations in a cell of 48 sites at one k-point, from different sites, remade bonds, random moves and net spins, and from the lowest neutral shapes among 120 relaxations in the learned potential PET-MAD and in another. r²SCAN+rVV10 relaxed the lowest few at each charge in the main cell of 108 sites at Γ, and HSE06, which has no dispersion here, relaxed the lowest few of those, and each charge's shape at the next. r²SCAN+rVV10 also tried HSE06's lowest. rev-vdW-DF2 relaxed only r²SCAN+rVV10's lowest, or failing that HSE06's. Each of these three functionals has its own lattice, which is strained and held. Forces were brought under 0.025 eV/Å. The charges from −2 to +2 were tried. The screened hybrid is a single point on HSE06's structure. It is r²SCAN with a share of exact exchange that follows the sheet's calculated screening, from 7% at short range to 100% at long range. Spin–orbit coupling is only in the values that name it, which are single points with any moment along the normal. Each listed charge's lowest state in the main cell was tested by our DFT code's search for lower electronic states. A charged cell is corrected to a lone defect by our own form of the dielectric-slab correction (after Komsa and others, Phys. Rev. X 4, 031044), with r²SCAN+rVV10's static polarisabilities and the far atoms' potentials.", "lab_check_and_known_error": "This kind missed its lab check for levels, sites and ionisation energies, and passed it for the type of doping. The levels were measured by tunnelling in Mo and W dichalcogenides on substrates, while these sheets are free, and are themselves uncertain by 0.1 to 0.35 eV. With spin–orbit shifts added, HSE06's one-electron levels missed 21 measured depths by 0.30 eV on average (14% of the gap, against a mark of 10%), mostly by being shallower, and ordered 87% of clearly different pairs rightly. Its charge transition levels missed 12 by 0.29 eV (15%), the screened hybrid's by 0.27 (14%), and both ordered only 55% rightly. HSE06 had the measured type of doping in 24 of 26 cases, and the site, shape or spin in 10 of 14, some of them measured on thicker crystals, and two hosts' ionisation energies missed by 3% on average. Before doubtful measurements were set aside those were 25 of 29, 10 of 15 and, for three hosts, 6%. No formation energy was checked against a measurement. In r²SCAN+rVV10, and mostly in Mo and W dichalcogenides, a cell about twice as large moved formation energies and levels by 0.02 eV on average (under 1% of the mean energy or gap), though a shallow carrier's can move by 0.2. In that functional VASP repeated 49 formation energies to 0.02 eV on average (0.7% of their mean size), and 99 levels to under 0.01 eV (0.3% of the gap). In 59 cases from across this kind, a search with three times the starts found an HSE06 state that was over 0.1 eV lower (4% of a typical gap) at 10 of 195 charges, by up to 0.85 eV, though at none in a Mo or W dichalcogenide.", "definitions": "A defect counts as named while its guests stay near their sites and no other atom leaves its own by most of a bond. Other defects of the same atoms, such as swaps, weren't searched in full. Charge transition levels are thermodynamic, between the lowest shapes and spins found at each charge, and include the weakly screened energy of charging a sheet in vacuum. Of the band gaps, only the screened hybrid's and G₀W₀'s have that energy too, so a level just beyond another method's edge (a negative depth) can be inside a free sheet's gap. The screened hybrid's depths can be a few tenths of an eV too large, as its gap is mostly wider than G₀W₀'s and lacks spin–orbit coupling. A substrate or a dielectric would narrow the gap, and make donors and acceptors shallower. A carrier spreads over the cell if its mean weight on the outer half of the atoms is over 60% of that on all. A charge that is only such a carrier isn't counted, and a method that doesn't hold a charge has no value for its levels. A defect that is positive at mid-gap acts as a donor, and one that is negative as an acceptor, while a neutral one may still be a deep trap. There two charges are given where a level lies within 0.1 eV, and a neutral defect's spread carrier counts as given up. The screening length is 2π times the in-plane polarisability. One-electron levels are Kohn–Sham eigenvalues above that method's valence band, aligned by the far atoms with no charge correction. They're among the ten bands on either side of the last filled one, less those that spread over the cell. Without spin or spin–orbit coupling each holds two electrons. HSE06's solid reservoirs have r²SCAN+rVV10's cells, which are scaled to its own minimum unless they hold layers, chains or molecules. In a limit that is rich in one of the host's elements, the monolayer sets the other's, and no further compound is considered. A method in which the monolayer is unstable against its elements has no such limits. Heights count from the bent sheet, and nearest atoms are in Å from the defect's middle, with z along the normal. Moments are Hirshfeld's. A small v is a vacancy.", "notes": ["In HSE06 and r²SCAN+rVV10 neutral H_ad is metastable, since the same atoms are lower as another defect, which is described at the end. No barrier between them was calculated, and no other neutral value is of that form.", "At the charge +2, r²SCAN+rVV10 didn't hold a further hole at the defect.", "In r²SCAN+rVV10 the level to the charge -2 lies well inside the conduction band, and isn't listed."], "host_values": {"lattice_constants_Å": {"HSE06": [3.221], "r²SCAN+rVV10": [3.233], "rev-vdW-DF2": [3.238]}, "bonds_in_HSE06_Å": {"W–Se": [2.51]}, "band_gap_eV": {"HSE06": 2.15, "screened hybrid": 2.67, "r²SCAN+rVV10": 1.77, "rev-vdW-DF2": 1.55, "r²SCAN+rVV10 with spin–orbit coupling": 1.42}, "valence_band_from_the_vacuum_eV": {"HSE06": -5.4, "screened hybrid": -5.7, "r²SCAN+rVV10": -5.26, "rev-vdW-DF2": -5.24, "r²SCAN+rVV10 with spin–orbit coupling": -5.03}, "static_screening_length_in_r²SCAN+rVV10_Å": 43.5, "formation_energy_eV_per_formula_unit": {"HSE06": -1.9, "r²SCAN+rVV10": -1.58, "rev-vdW-DF2": -1.44}}, "formation_energy_when_neutral_eV": {"caution": "Some of these results are doubtful; see the notes after them.", "from H₂ gas": {"HSE06": 2.05, "r²SCAN+rVV10": 1.98, "rev-vdW-DF2": 1.95}, "notes_on_the_results": {"caution": ["At the charge 0 the same atoms were 0.5 eV lower as another defect, in HSE06, which isn't counted."]}}, "energy_released_as_the_free_neutral_atom_joins_the_sheet_eV": {"HSE06": 0.21, "r²SCAN+rVV10": 0.35, "rev-vdW-DF2": 0.48}, "charge_with_the_Fermi_level_at_mid_gap": {"HSE06": "0", "screened hybrid": "0", "r²SCAN+rVV10": "0", "rev-vdW-DF2": "0"}, "charges_stable_within_the_gap": {"HSE06": [1, 0, -1], "screened hybrid": [1, 0, -1]}, "charge_transition_levels": [{"transition": "(+1/0)", "caution": "Some of these results are doubtful; see the notes after them.", "from_the_vacuum_eV": {"HSE06": -4.56, "screened hybrid": -4.63, "r²SCAN+rVV10": -4.64, "rev-vdW-DF2": -4.69, "r²SCAN+rVV10 with spin–orbit coupling": -4.64}, "above_the_valence_band_eV": {"HSE06": 0.84, "screened hybrid": 1.07, "r²SCAN+rVV10": 0.62, "rev-vdW-DF2": 0.55, "r²SCAN+rVV10 with spin–orbit coupling": 0.39}, "below_the_conduction_band_eV": {"HSE06": 1.31, "screened hybrid": 1.59, "r²SCAN+rVV10": 1.14, "rev-vdW-DF2": 1.0, "r²SCAN+rVV10 with spin–orbit coupling": 1.04}, "notes_on_the_results": {"caution": ["At the charge +1 the same atoms were 1.0 eV lower as another defect, in r²SCAN+rVV10's rough search, which isn't counted. At the charge 0 the same atoms were 0.5 eV lower as another defect, in HSE06, which isn't counted."]}}, {"transition": "(0/-1)", "caution": "Some of these results are doubtful; see the notes after them.", "from_the_vacuum_eV": {"HSE06": -3.73, "screened hybrid": -3.76, "r²SCAN+rVV10": -3.81, "rev-vdW-DF2": -4.0, "r²SCAN+rVV10 with spin–orbit coupling": -3.81}, "above_the_valence_band_eV": {"HSE06": 1.68, "screened hybrid": 1.94, "r²SCAN+rVV10": 1.46, "rev-vdW-DF2": 1.24, "r²SCAN+rVV10 with spin–orbit coupling": 1.22}, "below_the_conduction_band_eV": {"HSE06": 0.47, "screened hybrid": 0.73, "r²SCAN+rVV10": 0.31, "rev-vdW-DF2": 0.31, "r²SCAN+rVV10 with spin–orbit coupling": 0.2}, "notes_on_the_results": {"caution": ["At the charge 0 the same atoms were 0.5 eV lower as another defect, in HSE06, which isn't counted."]}}], "agreement_of_the_methods": "HSE06, r²SCAN+rVV10 and rev-vdW-DF2 agree on the sign of the formation energy from the elements, and span 0.10 eV, or 5% of the largest. HSE06, screened hybrid, r²SCAN+rVV10 and rev-vdW-DF2 agree on its charge at mid-gap. From the vacuum, the 4 functionals' (+1/0) levels span 0.13 eV, or 6% of HSE06's gap. From the vacuum, the 4 functionals' (0/-1) levels span 0.27 eV, or 13% of HSE06's gap.", "states": [{"charge": 1, "method": "HSE06", "net_spin_μB": 0, "structure": "One H lies 0.12 Å beyond the sheet's outer plane of atoms, bridging two atoms, with 1 Se at 1.72 Å and 1 W at 1.80 Å.", "Bader_charges_e": ["H -0.06"], "one_electron_levels_in_the_gap_eV": {"HSE06": ["2.02 (×2): empty, 51% on W, 46% on Se"], "r²SCAN+rVV10 with spin–orbit coupling": ["1.33 (×2): empty"]}, "charge_correction_eV": 0.78, "nearest_atoms": ["H 0.00 0.00 1.86", "Se 0.00 1.71 1.79", "W 0.00 -0.31 0.08", "Se -1.68 -1.29 1.73", "Se 1.69 -1.29 1.73", "W -1.62 2.48 0.05", "W 1.63 2.48 0.05", "Se -3.24 1.55 1.73", "Se 3.25 1.55 1.73", "W -3.23 -0.31 0.04", "W 3.24 -0.31 0.04", "Se 0.00 1.55 -1.62"], "next_states_found": [{"higher_by_eV": {"HSE06": 0.09}, "net_spin_μB": 0, "structure": "One H lies 1.33 Å beyond the sheet's outer plane of atoms, in line with a site of Se along the normal, with 1 Se at 1.47 Å."}]}, {"charge": 0, "method": "HSE06", "net_spin_μB": 1, "structure": "One H lies 1.15 Å beyond the sheet's outer plane of atoms, leaning from its nearest atom, with 1 Se at 1.57 Å.", "largest_moments_μB": ["W 0.52", "H 0.14", "Se 0.11"], "Bader_charges_e": ["H -0.08"], "one_electron_levels_in_the_gap_eV": {"HSE06": ["0.46: up, filled, 51% on W, 36% on Se, 12% on H", "1.59: down, empty, 50% on W, 37% on Se, 13% on H"], "r²SCAN+rVV10 with spin–orbit coupling": ["0.27: filled", "0.98: empty"]}, "nearest_atoms": ["H 0.00 0.00 2.87", "Se -1.04 0.60 1.86", "Se 2.14 0.64 1.71", "Se 0.52 -2.17 1.71", "W 0.50 1.56 0.06", "W -1.10 -1.21 0.06", "Se 0.50 3.45 1.71", "Se -2.73 -2.16 1.71", "W 2.12 -1.22 0.03"], "next_states_found": [{"higher_by_eV": {"HSE06": 0.46}, "net_spin_μB": 1, "structure": "One H lies 0.27 Å beyond the sheet's outer plane of atoms, with 1 Se at 1.50 Å and 1 W at 2.19 Å. Of the host's atoms, these have drawn apart: Se–W from 2.51 to 3.09 Å."}]}, {"charge": -1, "method": "HSE06", "net_spin_μB": 0, "structure": "One H lies 1.19 Å beyond the sheet's outer plane of atoms, leaning from its nearest atom, with 1 Se at 1.65 Å.", "Bader_charges_e": ["H -0.20"], "one_electron_levels_in_the_gap_eV": {"HSE06": ["1.04: filled, 51% on W, 35% on Se, 14% on H"], "r²SCAN+rVV10 with spin–orbit coupling": ["0.75 (×2): filled"]}, "charge_correction_eV": 0.78, "nearest_atoms": ["H 0.00 0.00 2.91", "Se -1.13 0.65 1.90", "Se 2.00 0.70 1.73", "Se 0.39 -2.10 1.73", "W 0.34 1.60 0.08", "W -1.22 -1.11 0.08", "W 1.99 -1.16 0.05", "Se 0.36 3.51 1.71", "Se -2.86 -2.08 1.71"]}], "lowest_neutral_shapes_of_the_search": [{"method": "r²SCAN+rVV10, roughly, in the small cell", "above_the_lowest_eV": 0.0, "net_spin_μB": 1, "structure": "One H lies 1.16 Å beyond the sheet's outer plane of atoms, leaning from its nearest atom, with 1 Se at 1.59 Å."}, {"method": "r²SCAN+rVV10, roughly, in the small cell", "above_the_lowest_eV": 0.45, "net_spin_μB": 1, "structure": "One H lies 0.03 Å beyond the sheet's outer plane of atoms, with 1 Se at 1.57 Å and 1 W at 1.93 Å. Of the host's atoms, these have drawn apart: Se–W from 2.52 to 3.07 Å."}, {"method": "r²SCAN+rVV10, roughly, in the small cell", "above_the_lowest_eV": 0.55, "net_spin_μB": 1, "structure": "One H lies 0.12 Å beyond the sheet's outer plane of atoms, bridging two atoms, with 1 Se at 1.67 Å and 1 W at 1.82 Å."}], "the_same_neutral_atoms_as_another_defect": {"lower_by_eV": {"HSE06": 0.49, "r²SCAN+rVV10": 0.52}, "method": "HSE06", "net_spin_μB": 1, "structure": "One H lies in the sheet's middle plane, bridging two atoms, with 3 W at 1.85 (×2) and 2.14 Å."}, "run_times": ["r²SCAN+rVV10 single point in our DFT code (48 atoms): 22 s on 4 vCPUs (AMD EPYC).", "r²SCAN+rVV10 rough relaxations of the search, up to eight in turn, in our DFT code, 16 runs (49 atoms): 132 to 8,704 s each on 4 vCPUs (AMD EPYC, Intel Xeon).", "relaxations with a learned potential, and not DFT (49 atoms): 9 s on one shared H100.", "relaxations with the learned potential PET-MAD, and not DFT (49 atoms): 151 s on 16 vCPUs (AMD EPYC).", "r²SCAN+rVV10 single point in our DFT code, 5 runs (108 to 109 atoms): 49 to 271 s each on 16 vCPUs (AMD EPYC, Intel Xeon).", "r²SCAN+rVV10 relaxation in our DFT code, 10 runs (109 atoms): 66 to 598 s each on 16 vCPUs (AMD EPYC, Intel Xeon).", "HSE06 single point in our DFT code (108 atoms): 577 s on 16 vCPUs (AMD EPYC 9755).", "HSE06 relaxation in our DFT code, 7 runs (109 atoms): 13 to 47 s each on one H100.", "r²SCAN+rVV10 search for a lower electronic state in our DFT code, 4 runs (109 atoms): 612 to 1,831 s each on 16 vCPUs (Intel Xeon).", "HSE06 search for a lower electronic state in our DFT code, 5 runs (109 atoms): 53 to 70 s each on one H100.", "screened hybrid single point in our DFT code (108 atoms): 33 s on one H100.", "screened hybrid single point with a search for a lower electronic state in our DFT code, 3 runs (109 atoms): 51 to 125 s each on one H100.", "rev-vdW-DF2 single point in our DFT code (108 atoms): 48 s on 16 vCPUs (Intel Xeon).", "rev-vdW-DF2 relaxation with a search for a lower electronic state in our DFT code, 3 runs (109 atoms): 273 to 889 s each on 16 vCPUs (Intel Xeon).", "r²SCAN+rVV10 spin–orbit single point in our DFT code (108 atoms): 20 s on one H100.", "r²SCAN+rVV10 spin–orbit single point with a search for a lower electronic state in our DFT code, 3 runs (109 atoms): 23 to 52 s each on one H100."]}